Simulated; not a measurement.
{"formula": "Tl2SeS4", "space_group": "C2/m", "property": "refractive index and optical absorption", "method": {"name": "r²SCAN+rVV10 by independent particles, moved to HSE06's gap, without excitons, local fields, phonons or spin–orbit coupling", "program": "dft", "known_error": "In our tests on 54 crystals with direct gaps over 1.2 eV, it missed the refractive index measured below the gap by 3% on average, while Abbe numbers were about a quarter too high, and absorption near the edge was often only half the measured."}, "notes": ["If p, d or f levels of Tl form a band edge, spin–orbit coupling mixes them, which can shrink the spread between polarisations.", "Coordinates of k are in the reciprocal axes of the conventional cell.", "The remaining notes are on the crystal's structure and ground state.", "Without spin–orbit coupling, a narrow gap in r²SCAN+rVV10 of a compound of Sb, Te, Hg or Tl can be too wide as well as too narrow.", "With spin–orbit coupling a gap in r²SCAN+rVV10 is usually too narrow, so it needn't be nearer the real one than the gap without."], "caution": "Some of these results are doubtful; see the notes after them.", "values": {"refractive_index_at_long_wavelengths": 3.35, "electronic_permittivity": 11.2, "refractive_index_at_589_nm": 4.52, "refractive_index_at_589_nm_by_polarisation": {"nearly perpendicular to the bc plane": 3.26, "along b": 4.81, "at 7° from c": 5.3}, "birefringence_at_long_wavelengths": 0.87, "birefringence_at_589_nm": 2.04, "abbe_number": null, "onset_of_direct_absorption_at_1_per_μm_eV": 1.48, "onset_above_band_gap_eV": 0.51, "onset_of_direct_absorption_at_10_per_μm_eV": 1.93, "direct_absorption_at_589_nm_per_μm": 27, "efficiency_of_an_ideal_solar_cell_0.5_μm_thick_by_direct_absorption_percent": 18.0}, "structure": {"cell": {"a": 10.285, "b": 8.061, "c": 4.65, "beta": 115.65}, "sites": [["Tl", "4i", 0.3197, 0, 0.6606], ["Se", "2a", 0, 0, 0], ["S", "8j", 0.0815, 0.2246, 0.7282]], "relaxed_in": "r²SCAN+rVV10", "starting_structure": "a calculated one, made by putting other elements into a structure from the Materials Project or the Crystallography Open Database and relaxing it with the learned potential PET-OMat"}, "ground_state": {"method": "r²SCAN+rVV10", "program": "dft", "energy_above_hull_meV_per_atom": 31, "magnetic_order": "none"}, "notes_on_the_results": {"notes": ["Every transition is moved up by 0.41 eV, which makes the least direct gap 1.44 eV, as in HSE06. The band gap in HSE06 is 0.97 eV, and without phonons nothing is absorbed between the two.", "The transition across r²SCAN+rVV10's least direct gap, at a point near k = (0.4, 0, 0.29), is allowed: its Kane energy 2|p|²/m is 1.63 eV, as a mean over polarisations.", "Some polarisation reaches 1 per μm at 1.44 eV, and at 1.79 eV all of them do, a spread of 0.35 eV. The first polarisation lies at 28° from c and the last at 46° from a, 82° apart.", "Up to 8 eV, the mean ε₂, smoothed by 0.1 eV, has peaks of 16 at 2.6 eV and 9.8 at 5.8 eV.", "Light of 589 nm lies above the direct gap, so the index there is the real part of a complex one, which we haven't tested and which can change fast with the wavelength. The mean index doesn't rise from 656 nm to 486, where it is 4.44 and 4.13, so it has no Abbe number.", "Sunlight (AM1.5G) offers 49.8 mA/cm² above the band gap of 0.97 eV, of which a film 500 nm thick on a mirror, with no reflection at its front, absorbs 29.3 by direct transitions. With only the radiative loss of a perfect absorber with that gap, a film's efficiency would be 18.0%. With so indirect a gap a real film also absorbs with a phonon's help, as silicon does, and could be far more efficient.", "Spin–orbit coupling, which is left out, narrows the least direct gap by 0.07 eV, and may move the onsets by as much.", "The onsets share the error of HSE06's gap. In our tests on 27 semiconductors to which it gave under 1 eV, HSE06 missed the measured gap by 0.2 eV on average."]}, "run_times": {"this_property": ["HSE06 single point with band energies (7 atoms, 96 k-points, bands at 8 k-points): 9 s on 16 vCPUs (AMD EPYC).", "r²SCAN+rVV10 single point with independent-particle optics (7 atoms, 196 k-points, 66 bands, k·p interpolation between the k-points): 43 s on 4 vCPUs (Intel Xeon).", "r²SCAN+rVV10 single point with independent-particle optics (7 atoms, 196 k-points, 1 k-point for the optics, 12 empty bands): 25 s on 4 vCPUs (Intel Xeon).", "Together these used 6.9 vCPU-minutes."]}}